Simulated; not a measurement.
{"formula": "MgCdSe2", "space_group": "Pmc2_1", "property": "effective masses", "method": {"name": "r²SCAN+rVV10 without spin–orbit coupling or phonons, as the bare bands' conductivity masses, averaged over each edge's carriers at 300 K", "program": "The DFT code and BoltzTraP2 26.3.1", "known_error": "In our tests against HSE06 with spin–orbit coupling, r²SCAN's mean masses were 8% off for the electrons of 12 semiconductors and 13% off for the holes of nine, which were mostly too light."}, "notes": ["A carrier's mass is the harmonic mean over directions.", "The distance to the next band is the least at one k-point, among the states within 0.1 eV of the edge.", "The remaining notes are on the crystal's structure and ground state.", "The gap in r²SCAN+rVV10 is typically 20 to 30% too narrow, by our tests."], "structure": {"cell": {"a": 4.265, "b": 7.364, "c": 6.928}, "sites": [["Mg", "2a", 0, 0.1665, 0], ["Cd", "2b", 0.5, 0.3317, 0.4983], ["Se", "2a", 0, 0.1594, 0.6297], ["Se", "2b", 0.5, 0.3269, 0.1157]], "relaxed_in": "r²SCAN+rVV10", "starting_structure": "a calculated one from the Alexandria database"}, "values": {"electron_mass_mₑ": 0.18, "electron_masses_by_direction_mₑ": {"along c": 0.17, "along a": 0.18, "along b": 0.19}, "electron_density_of_states_mass_mₑ": 0.17, "effective_density_of_conduction_states_at_300_K_per_cm3": 1.8e+18, "conduction_bottom_at": "Γ", "distance_to_the_next_conduction_band_eV": 1.12, "hole_mass_mₑ": 1.4, "hole_masses_by_direction_mₑ": {"along a": 1.0, "along c": 1.8, "along b": 1.9}, "hole_density_of_states_mass_mₑ": 1.9, "effective_density_of_valence_states_at_300_K_per_cm3": 6.4e+19, "valence_top_at": "Γ", "distance_to_the_next_valence_band_eV": 0.0}, "ground_state": {"method": "r²SCAN+rVV10", "program": "dft", "energy_above_hull_meV_per_atom": 12, "magnetic_order": "none"}, "run_times": {"this_property": ["r²SCAN+rVV10 single point with band energies (8 atoms, 54 k-points, bands at 52 k-points): 18 s on 4 vCPUs (AMD EPYC).", "r²SCAN+rVV10 single point with band energies, 5 runs (8 atoms, 54 k-points): from 9 s (bands at 88 k-points) to 18 s (bands at 320 k-points) on 16 vCPUs (AMD EPYC), summing to 71 s.", "BoltzTraP2, band interpolation and Boltzmann transport (8 atoms, 5 bands, 508 irreducible k-points): 17 s on 4 vCPUs (AMD EPYC).", "Together these used 21 vCPU-minutes."]}}